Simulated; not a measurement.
{"formula": "InSiTe3", "space_group": "C2/m", "property": "refractive index and optical absorption", "method": {"name": "r²SCAN+rVV10 by independent particles, moved to HSE06's gap, without excitons, local fields, phonons or spin–orbit coupling", "program": "dft", "known_error": "In our tests on 54 crystals with direct gaps over 1.2 eV, it missed the refractive index measured below the gap by 3% on average, while Abbe numbers were about a quarter too high, and absorption near the edge was often only half the measured."}, "notes": ["Local fields would lower the index and the absorption most for light polarised perpendicular to its layers. In our tests on four layered semiconductors, that index less the one within the layers was 0.2 to 0.6 too high, so a large birefringence may be half the real one, and a small one many times too small or of the wrong sign. If p, d or f levels of Te form a band edge, spin–orbit coupling mixes them, which can brighten a weak or forbidden transition, though not one that parity forbids, and can shrink the spread between polarisations.", "The onsets share the error of HSE06's gap. In our tests on 150 semiconductors to which it gave 1 to 4 eV, HSE06 missed the measured gap by 0.3 eV on average, and was up to about 1 eV too narrow in ionic ones.", "Coordinates of k are in the reciprocal axes of the conventional cell.", "The remaining notes are on the crystal's structure and ground state.", "Without spin–orbit coupling, a narrow gap in r²SCAN+rVV10 of a compound of Sb, Te, Hg or Tl can be too wide as well as too narrow.", "With spin–orbit coupling a gap in r²SCAN+rVV10 is usually too narrow, so it needn't be nearer the real one than the gap without."], "caution": "Some of these results are doubtful; see the notes after them.", "structure": {"cell": {"a": 7.067, "b": 12.245, "c": 7.675, "beta": 107.58}, "sites": [["In", "4g", 0, 0.1669, 0], ["Si", "4i", 0.4477, 0, 0.8418], ["Te", "4i", 0.2461, 0, 0.2591], ["Te", "8j", 0.2449, 0.1696, 0.7413]], "relaxed_in": "r²SCAN+rVV10", "starting_structure": "a calculated one from the Alexandria database"}, "values": {"refractive_index_at_long_wavelengths": 3.23, "electronic_permittivity": 10.4, "refractive_index_at_589_nm": 3.83, "refractive_index_at_589_nm_by_polarisation": {"perpendicular to the ab plane": 3.39, "along a": 3.98, "along b": 4.09}, "birefringence_at_long_wavelengths": 0.399, "birefringence_at_589_nm": 0.701, "abbe_number": null, "onset_of_direct_absorption_at_1_per_μm_eV": 1.46, "onset_above_band_gap_eV": 0.37, "onset_of_direct_absorption_at_10_per_μm_eV": 2.08, "direct_absorption_at_589_nm_per_μm": 11, "efficiency_of_an_ideal_solar_cell_0.5_μm_thick_by_direct_absorption_percent": 25.3}, "ground_state": {"method": "r²SCAN+rVV10", "program": "dft", "energy_above_hull_meV_per_atom": 0, "magnetic_order": "none"}, "notes_on_the_results": {"notes": ["Every transition is moved up by 0.33 eV, which makes the least direct gap 1.18 eV, as in HSE06. The band gap in HSE06 is 1.10 eV, and without phonons nothing is absorbed between the two.", "The transition across r²SCAN+rVV10's least direct gap, at a point near k = (0.63, 0, −0.44), is weak: its Kane energy 2|p|²/m is 0.19 eV, as a mean over polarisations. The first transition at that point whose mean Kane energy is 1 eV or more lies 1.15 eV higher.", "Some polarisation reaches 1 per μm at 1.22 eV, and at 1.57 eV all of them do, a spread of 0.35 eV. The first polarisation lies at 4° from a and the last at 40° from c, 71° apart. In between, the strongest absorption falls back to 1.0 per μm, at 1.32 eV.", "Up to 8 eV, the mean ε₂, smoothed, has peaks of 17 at 3.5 eV and 14 at 5.4 eV.", "Light of 589 nm lies above the direct gap, so the index there is the real part of a complex one, which we haven't tested and which can change fast with the wavelength. The mean index rises by 0.1888 from 656 to 486 nm, for an Abbe number of 15.0, which doesn't count, since the crystal absorbs at or near those wavelengths.", "Sunlight (AM1.5G) offers 44.3 mA/cm² above the band gap of 1.10 eV, of which a film 500 nm thick on a mirror, with no reflection at its front, absorbs 34.5 by direct transitions. With only the radiative loss of a perfect absorber with that gap, a film's efficiency would be 25.3%.", "Spin–orbit coupling, which is left out, narrows the band gap by 0.18 eV, but hardly changes the least direct one."]}, "run_times": {"this_property": ["HSE06 single point with band energies (10 atoms, 48 k-points, bands at 5 k-points): 38 s on 16 vCPUs (AMD EPYC).", "r²SCAN+rVV10 single point with independent-particle optics, 2 runs (10 atoms, 108 k-points): 29 s (1 k-point for the optics, 17 empty bands) and 11 min (56 empty bands) on 4 vCPUs (AMD EPYC).", "Together these used 56 vCPU-minutes."]}}